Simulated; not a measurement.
{"formula": "Zr4CuGa3", "space_group": "Pmm2", "property": "relaxed structure and formation energy", "method": {"name": "r²SCAN", "program": "dft", "known_error": "On alloys and other crystals with few anions or none in our tests, it missed measured formation enthalpies by 0.05 eV per atom and volumes by 1.5% on average. Its competing phases and elements may have used any of our builds. Put on one zero, their energies agreed within 0.13 meV per atom in nine of ten, but about one magnetic run in fifty ended in another state."}, "notes": ["A learned potential took the relaxation's first steps, and DFT finished it. No distortion of lower symmetry was looked for, except any that an order of spins or orbitals brings, so the crystal may be unstable against one.", "The hull is built from a list of measured and predicted phases of these elements, in the same method. Most of those were relaxed by a learned potential and then loosely by DFT, which in a few left the potential's cell as it was.", "In our tests the cohesive energies of 22 transition metals missed by 0.4 eV per atom on average, and a compound carries its elements' errors in proportion.", "The states at the Fermi level are averaged over about 0.1 eV.", "A label such as Zr1 counts that element's sites, in the structure's order.", "The formation energy is relative to ω-Zr (lower in r²SCAN than its usual form), fcc Cu and α-Ga.", "Our list of phases has no other structure of this formula, so none was compared."], "values": {"formation_energy_eV_per_atom": -0.542, "energy_above_hull_meV_per_atom": 48, "cohesive_energy_eV_per_atom": 4.94, "band_gap_eV": 0.0, "states_at_fermi_level_per_eV_per_atom": 0.88, "unenhanced_sommerfeld_coefficient_mJ_per_K2_per_mol_of_atoms": 2.07, "density_g_per_cm3": 7.0, "volume_Å3_per_atom": 18.91, "magnetic_order": "none", "dimensions_of_bonding": 3, "is_polar": true, "nearest_neighbours_Å": {"Cu–Ga": 2.49, "Ga–Ga": 2.52, "Zr–Cu": 2.8, "Zr–Ga": 2.8}, "neighbours": {"Zr1": "6 Ga (4 at 2.81 and 2 at 3.02 Å), 1 Cu at 2.81 Å and 6 Zr (4 at 3.45 and 2 at 3.57 Å)", "Zr2": "7 Ga (4 at 2.80, 1 at 2.84 and 2 at 3.00 Å) and 6 Zr (4 at 3.47 and 2 at 3.57 Å)", "Zr3": "5 Ga (4 at 2.80 and 1 at 2.84 Å), 2 Cu at 2.97 Å and 6 Zr (4 at 3.47 and 2 at 3.52 Å)", "Zr4": "4 Cu at 2.80 Å, 3 Ga (1 at 2.83 and 2 at 2.97 Å) and 6 Zr (4 at 3.45 and 2 at 3.52 Å)", "Cu": "2 Ga at 2.49 Å (101° apart) and 7 Zr (4 at 2.80, 1 at 2.81 and 2 at 2.97 Å)", "Ga1": "2 Cu at 2.49 Å (101° apart) and 7 Zr (4 at 2.80, 1 at 2.84 and 2 at 2.97 Å)", "Ga2 and Ga3": "2 Ga at 2.52 Å (99° apart) and 7 Zr at 2.80 to 3.02 Å"}, "shortest_distances_of_other_pairs_Å": {"Cu–Cu": 3.84}, "lowest_mixture_of_other_formulas": [{"formula": "ZrGa", "space_group": "I4_1/amd", "share_of_atoms": 0.438, "formation_energy_eV_per_atom": -0.724, "structure_is_from": "the Materials Project"}, {"formula": "Zr3Ga2", "space_group": "P4/mbm", "share_of_atoms": 0.391, "formation_energy_eV_per_atom": -0.619, "structure_is_from": "the Materials Project"}, {"formula": "Zr3Cu8", "space_group": "Pnma", "share_of_atoms": 0.172, "formation_energy_eV_per_atom": -0.181, "structure_is_from": "the Materials Project"}], "energy_above_that_mixture_meV_per_atom": 48}, "structure": {"cell": {"a": 3.841, "b": 3.844, "c": 10.247}, "sites": [["Zr", "1a", 0, 0, 0], ["Zr", "1b", 0, 0.5, 0.2941], ["Zr", "1c", 0.5, 0, 0.5043], ["Zr", "1d", 0.5, 0.5, 0.7923], ["Cu", "1a", 0, 0, 0.7254], ["Ga", "1b", 0, 0.5, 0.5714], ["Ga", "1c", 0.5, 0, 0.2274], ["Ga", "1d", 0.5, 0.5, 0.0686]], "relaxed_in": "r²SCAN", "before_relaxation": {"source": "a calculated one from the Alexandria database", "space_group": "Pmm2", "cell": {"a": 3.827, "b": 3.895, "c": 10.306}, "sites": [["Zr", "1a", 0, 0, 0], ["Zr", "1b", 0, 0.5, 0.2964], ["Zr", "1c", 0.5, 0, 0.5049], ["Zr", "1d", 0.5, 0.5, 0.7948], ["Cu", "1a", 0, 0, 0.7267], ["Ga", "1b", 0, 0.5, 0.5722], ["Ga", "1c", 0.5, 0, 0.2292], ["Ga", "1d", 0.5, 0.5, 0.0689]]}}, "notes_on_the_results": {"notes": ["No lower state came from starting with parallel or opposed spins."]}, "run_times": {"relaxation_and_ground_state": ["The learned potential PET-MAD, first guess at the structure, which DFT may not use (8 atoms): 12 s on 4 vCPUs (AMD EPYC).", "r²SCAN single point, 15 runs (8 atoms): from 13 s (240 k-points, light settings) to 38 s (200 k-points, spin-polarised, light settings) on 4 vCPUs (AMD EPYC), summing to 7.1 min.", "r²SCAN single point, 4 runs (16 atoms, spin-polarised, light settings): from 21 s to 36 s (both of those: 120 k-points) on 16 vCPUs, summing to 1.8 min.", "r²SCAN relaxation (8 atoms, 240 k-points, 6 steps): 12 s on 16 vCPUs (AMD EPYC).", "r²SCAN single point with band energies (8 atoms, 288 k-points, bands at 272 k-points): 12 s on 16 vCPUs (AMD EPYC).", "Together these used 64 vCPU-minutes."]}}